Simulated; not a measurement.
{"material": "amorphous Sb₅₄Te₄₆", "family": "selector and phase-change alloys", "design": {"base": "Te", "second": "Sb", "second_percent": 54, "third": null, "third_percent": 0, "fourth": null, "fourth_percent": 0}, "nominal_atomic_percent": {"Sb": 54.0, "Te": 46.0}, "method": "One cell of this glass, which learned potentials quenched from the melt and DFT then relaxed. One cell's values scatter about the glass's. The melts were cooled under a load, which was chosen to bring six trial glasses near their measured densities. So fast a quench leaves more disorder than a real glass has, and the composition may really crystallise or unmix. VASP then calculated the cells in r²SCAN+rVV10 at one k-point, without spin. A cell counts as relaxed if no force is over 0.15 eV/Å. A learned potential proposes how the ions follow a strain or a field, and directions in which it slides are pinned. That can leave one cell's modulus a fifth too high. The moduli are Voigt's averages, an upper bound. Neighbours are counted within 0.4 Å of the sum of their covalent radii but not across four-membered rings, and their means are over the atoms. The mean bond length averages each kind of bond's median. The formation energy is from the elements' crystals and molecules, whose runs had their own cutoff and k-meshes, with no correction. The electrons' responses are plain r²SCAN's. The spectrum is of independent electrons on a finer mesh, with the empty bands raised by HSE06's shift. Tauc's line is fitted where α is 100,000 to 400,000 per cm. The index is at 1550 nm, from that spectrum alone. The index leaves out the defects' absorption, below the Tauc gap or under 0.25 eV in r²SCAN. A nearly gapless cell's index can be a fifth from the others'.", "check_against_measurements": {"summary": "Against measurements on chalcogenide films and glasses, this method's mean error, and its root-mean-square error in a change, were: density 3% low and 4% (32 cases, and 1 with no value); Young's modulus 14% low and 20% (32 cases); index 7% high and 11% (18 cases); dielectric constant κ 4% high and 24% (8 cases, and 2 with no value); Tauc gap 22% low and 29% (27 cases). Over amorphous materials of all sorts, they were 1% high and 2% for 50 bond lengths, and 1% high and 13% for 53 coordination numbers. Between like materials the Tauc gap did no better than predicting no change. There were too few cases to judge dielectric constant κ. No formation energy or thermal conductivity was compared.", "properties": {"density": {"bar": "met", "least_change_taken_as_resolved": "10%"}, "Young's modulus": {"bar": "missed, with an error in a change of 20%, against a bar of 13% and 44% for predicting no change", "least_change_taken_as_resolved": "22%"}, "refractive index": {"bar": "missed, with an error in a change of 11%, against a bar of 3.5% and 22% for predicting no change", "least_change_taken_as_resolved": "13%"}, "mean bond length": {"bar": "missed, with an error in a change of 2.7% among films, against a bar of 2% and 22% for predicting no change", "least_change_taken_as_resolved": "4%"}, "mean coordination number": {"bar": "missed, with an error in a change of 13% (15% among films), against a bar of 10% and 69% for predicting no change", "least_change_taken_as_resolved": "17%"}}, "failed": {"Tauc gap, between like materials": "an error in a change of 29%, against a bar of 9% and 24% for predicting no change"}}, "atoms_in_the_cell": {"Sb": 54, "Te": 46}, "density_g_per_cm3": 5.891, "youngs_modulus_gpa": 20.927, "mean_coordination": 2.8, "mean_bond_length_angstrom": 2.921, "formation_energy_ev_per_atom": 0.036, "bulk_modulus_gpa": 18.536, "shear_modulus_gpa": 7.976, "failures": [], "structure_from_the_learned_potential": {"cubic_cell_side_angstrom": 14.945, "positions_angstrom": {"Sb": [[3.198, 12.167, 3.309], [5.251, 1.941, 10.1], [9.085, 7.818, 7.827], [0.081, 1.82, 9.66], [10.724, 11.934, 8.78], [6.433, 13.678, 13.745], [8.821, 4.45, 0.059], [5.014, 7.621, 8.107], [10.381, 13.689, 0.568], [3.043, 10.182, 10.596], [13.859, 2.855, 3.291], [9.729, 8.336, 13.991], [0.6, 7.243, 2.249], [9.004, 12.488, 13.231], [2.284, 4.578, 8.019], [0.625, 5.094, 4.203], [13.964, 7.57, 12.374], [14.08, 10.007, 10.7], [9.131, 1.191, 2.56], [3.478, 7.532, 2.668], [11.683, 4.931, 9.395], [0.855, 3.795, 11.634], [3.115, 13.366, 9.659], [2.043, 0.602, 5.727], [13.895, 1.172, 13.864], [11.167, 5.207, 4.548], [3.303, 7.403, 11.592], [2.824, 3.793, 2.82], [14.448, 13.059, 2.569], [13.044, 10.475, 2.715], [9.842, 9.755, 11.459], [3.51, 9.611, 4.641], [5.361, 2.345, 0.581], [8.893, 1.118, 9.888], [13.145, 8.202, 6.71], [6.039, 12.77, 1.696], [13.974, 4.389, 0.347], [13.359, 14.236, 6.37], [6.404, 6.361, 2.364], [14.748, 14.621, 11.534], [6.358, 10.031, 4.547], [4.096, 9.394, 0.575], [1.51, 8.139, 13.747], [5.599, 0.884, 4.57], [5.589, 8.152, 13.32], [8.698, 4.367, 5.693], [11.39, 2.133, 12.878], [12.539, 8.939, 14.46], [2.633, 1.048, 8.572], [7.164, 13.859, 7.292], [2.495, 14.066, 12.435], [13.111, 4.52, 12.547], [7.022, 10.723, 10.016], [11.025, 11.463, 4.495]], "Te": [[1.013, 11.008, 12.616], [6.706, 7.407, 5.737], [1.737, 5.336, 14.861], [10.416, 2.219, 5.189], [1.514, 11.472, 1.167], [14.38, 2.018, 6.041], [7.795, 1.084, 14.745], [4.415, 13.576, 6.051], [9.827, 5.834, 12.726], [10.388, 14.229, 11.49], [9.354, 6.424, 2.034], [7.351, 7.812, 10.228], [3.845, 3.154, 5.402], [1.193, 1.485, 2.282], [4.167, 14.924, 1.757], [12.625, 6.649, 1.403], [0.468, 12.506, 8.94], [14.943, 9.139, 4.487], [6.518, 13.886, 10.088], [7.8, 13.765, 3.795], [11.163, 2.897, 0.858], [8.62, 10.712, 7.336], [7.007, 3.161, 2.935], [13.025, 5.152, 6.849], [5.315, 11.018, 12.468], [6.774, 9.251, 1.771], [12.762, 11.227, 6.896], [2.508, 7.066, 6.614], [10.836, 8.183, 5.071], [6.82, 1.714, 7.091], [3.716, 1.738, 12.564], [0.798, 12.844, 5.259], [5.76, 5.514, 14.705], [10.233, 14.329, 7.421], [13.135, 13.478, 14.758], [11.895, 14.234, 3.926], [12.085, 11.241, 12.393], [8.962, 4.73, 8.512], [4.662, 4.702, 9.524], [7.535, 2.961, 11.603], [1.216, 9.808, 8.229], [11.485, 8.192, 9.546], [4.872, 10.472, 8.056], [11.733, 2.044, 9.721], [0.468, 5.951, 9.818], [9.989, 11.128, 1.563]]}}, "structure_relaxed_by_dft": {"cubic_cell_side_angstrom": 15.195, "positions_angstrom": {"Sb": [[3.235, 12.415, 3.37], [5.223, 2.033, 10.209], [9.225, 7.961, 7.968], [0.075, 1.936, 9.845], [10.878, 12.079, 8.954], [6.543, 13.862, 14.195], [8.982, 4.503, 0.164], [5.144, 7.592, 8.084], [10.571, 13.801, 0.55], [3.088, 10.369, 10.828], [14.277, 2.98, 3.275], [9.933, 8.363, 14.17], [0.643, 7.424, 2.366], [9.099, 12.69, 13.481], [2.122, 4.691, 7.943], [0.745, 5.215, 4.284], [14.248, 7.677, 12.57], [14.241, 10.161, 10.962], [9.394, 1.284, 2.517], [3.526, 7.841, 2.712], [11.791, 5.023, 9.592], [1.026, 3.929, 11.737], [3.144, 13.609, 9.825], [2.206, 0.579, 5.758], [14.123, 1.078, 14.043], [11.296, 5.326, 4.731], [3.314, 7.647, 12.006], [3.009, 3.882, 3.014], [14.682, 13.226, 2.5], [13.282, 10.63, 2.828], [10.008, 9.764, 11.627], [3.644, 9.865, 4.728], [5.595, 2.348, 0.725], [8.891, 1.064, 10.171], [13.275, 8.609, 6.736], [6.062, 12.744, 1.818], [14.422, 4.457, 0.288], [13.59, 14.699, 6.254], [6.418, 6.466, 2.327], [14.846, 14.911, 11.6], [6.575, 10.147, 4.617], [4.133, 9.703, 0.638], [1.447, 8.477, 14.064], [5.815, 0.736, 4.617], [5.616, 8.412, 13.648], [8.824, 4.388, 5.828], [11.662, 2.201, 13.101], [12.757, 8.965, 14.687], [2.557, 0.982, 8.689], [7.348, 13.957, 7.493], [2.355, 14.377, 12.534], [13.521, 4.479, 12.766], [7.138, 10.781, 10.188], [11.237, 11.744, 4.53]], "Te": [[1.032, 11.238, 12.769], [6.897, 7.489, 5.747], [1.784, 5.645, 0.061], [10.594, 2.321, 5.243], [1.591, 11.728, 1.152], [14.728, 2.118, 6.018], [7.967, 1.08, 14.957], [4.461, 13.802, 6.056], [10.042, 5.819, 13.053], [10.464, 14.551, 11.852], [9.331, 6.559, 2.1], [7.476, 7.871, 10.327], [4.018, 3.12, 5.548], [1.411, 1.596, 2.35], [4.334, 0.018, 1.794], [12.885, 6.598, 1.219], [0.603, 12.677, 8.968], [0.021, 9.407, 4.665], [6.697, 14.059, 10.268], [7.862, 13.88, 3.737], [11.326, 2.954, 1.06], [8.797, 10.838, 7.512], [7.237, 3.214, 2.965], [13.031, 5.316, 7.02], [5.447, 11.275, 12.667], [6.942, 9.5, 1.879], [12.961, 11.549, 7.069], [2.638, 7.165, 6.622], [10.961, 8.433, 5.128], [7.084, 1.563, 7.112], [3.763, 1.663, 12.647], [0.711, 13.177, 5.213], [5.917, 5.646, 14.898], [10.244, 14.501, 7.654], [13.299, 13.605, 14.906], [12.128, 14.534, 3.858], [12.136, 11.353, 12.636], [9.098, 4.82, 8.681], [4.346, 4.751, 9.69], [7.478, 3.0, 11.797], [1.219, 9.932, 8.553], [11.639, 8.33, 9.752], [4.992, 10.45, 8.22], [11.809, 2.092, 10.054], [0.338, 5.974, 9.847], [10.278, 11.245, 1.644]]}}, "run_times": ["melt and quench on a learned NEP in LAMMPS, and an anneal on PET-MAD-S 1.6, 6 runs (100 atoms): 1,356 to 1,401 s each on 4 vCPUs (AMD EPYC).", "r²SCAN+rVV10 relaxation in VASP, 6 runs (100 atoms): 674 to 987 s each on 16 vCPUs (AMD EPYC).", "a step, with no result, 4 runs: 146 to 13,767 s each on 16 vCPUs (AMD EPYC).", "r²SCAN+rVV10 elastic constants in VASP, 5 runs (100 atoms): 805 to 1,894 s each on 16 vCPUs (AMD EPYC, Intel Xeon).", "HSE06 levels in VASP, 4 runs (100 atoms): 196 to 232 s each on 16 vCPUs (AMD EPYC, Intel Xeon).", "r²SCAN optical spectrum in VASP, 4 runs (100 atoms): 551 to 899 s each on 16 vCPUs (AMD EPYC, Intel Xeon).", "r²SCAN+rVV10 elastic constants in VASP, with no result: 1,271 s on 16 vCPUs (AMD EPYC)."]}